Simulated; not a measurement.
{"formula": "SrAg2ZnGa", "space_group": "Imm2", "property": "orbital make-up of the electronic states", "method": {"name": "r²SCAN, with Löwdin's projections of the states", "program": "our DFT code", "known_error": "In our tests on 61 crystals, our DFT code and VASP agreed within 0.05 eV on a centre and 1 point on a share nine times in ten, but another choice of orbitals often changes a share by 10 to 60% of itself, and typically moves a centre by 0.1 eV, or by 0.3 for an early metal's d and 0.7 for a metal's p."}, "notes": ["Our DFT code projects the states on free atoms' orbitals, made orthogonal by Löwdin's method, and our own script averages over energy, so counts and shares are approximate.", "A shell's centre is the mean energy of the middle 80% of its filled states, over all its element's atoms, and its marks are the means around their 10% and 90% points. Its count includes its share of the bonds, so a formally empty shell has one too.", "In our tests against measurement (in arXiv:1505.05245 and arXiv:2007.11150), r²SCAN put the d states of Zn and Cd 1.6 to 3.2 eV too high.", "Energies are from the Fermi level, and states are counted down to −12 eV, or −17 for Zn 3d, Ga 4s and Ga 4p. A shell may have gaps between its marks, so its centre is a mean and needn't be a level. Weight in a distant band can pull a mark far out, and the centre too.", "Densities of states are of both spins, and are converged to about 5%, except beside narrow peaks and in dips. Those at the Fermi level are averaged over about 0.1 eV, so beside a steep edge they take in its tail.", "The rest of the states lies in shells that aren't named, such as most elements' outer s, or in no orbital, as between the atoms. Most metals' empty p shells aren't projected on, so their neighbours' counts and shares take in part of that weight.", "The empty d shell of Sr is projected on for the shares, and not for the counts.", "The d shell of Sr is wide enough to take in part of the neighbours' states, so its weight at the Fermi level can be too high."], "structure": {"cell": {"a": 4.473, "b": 4.478, "c": 10.904}, "sites": [["Sr", "2a", 0, 0, 0], ["Ag", "2a", 0, 0, 0.387], ["Ag", "2b", 0, 0.5, 0.242], ["Zn", "2a", 0, 0, 0.6243], ["Ga", "2b", 0, 0.5, 0.7481]], "relaxed_in": "r²SCAN", "starting_structure": "a calculated one from the Alexandria database"}, "values": {"filled_shells": {"Ag 4d": {"electrons_per_atom": 9.8, "centre_eV": -5.03, "lower_mark_eV": -5.9, "upper_mark_eV": -4.0}, "Zn 3d": {"electrons_per_atom": 10.0, "centre_eV": -7.43, "lower_mark_eV": -7.6, "upper_mark_eV": -6.9}, "Ga 4s": {"electrons_per_atom": 1.6, "centre_eV": -5.96, "lower_mark_eV": -8.1, "upper_mark_eV": -1.9}, "Ga 4p": {"electrons_per_atom": 3.0, "centre_eV": -2.25, "lower_mark_eV": -5.7, "upper_mark_eV": -0.3}}, "states_at_the_fermi_level_per_eV_per_atom": 0.4, "mean_states_per_eV_per_atom_in_ranges_from_the_fermi_level": {"−1.5 to 0 eV": 0.39, "−0.3 to 0 eV": 0.42, "0 to 0.3 eV": 0.36, "0 to 1.5 eV": 0.4}, "shares_at_the_fermi_level_percent": {"Ga 4p": 42, "Sr 4d": 23, "Ag 4d": 5, "Ga 4s": 2, "the rest": 26}, "states_at_the_fermi_level_per_eV_per_atom_of_its_element": {"Sr 4d": 0.46, "Ag 4d": 0.05, "Zn 3d": 0.01, "Ga 4s": 0.045, "Ga 4p": 0.84}}, "ground_state": {"method": "r²SCAN", "program": "our DFT code", "energy_above_hull_meV_per_atom": 69, "magnetic_order": "none"}, "notes_on_the_results": {"notes": ["Within 1.5 eV of the Fermi level the density of states, per eV and atom and averaged over about 0.1 eV, is highest (0.50) at +0.60 eV. Within 1.5 eV of the Fermi level it is lowest (0.23) at −1.30 eV."]}, "run_times": {"this_property": ["Our DFT code, r²SCAN single point with density of states, 2 runs (5 atoms, 9×9×9 k-mesh, 16×16×16 k-mesh for the density of states): 29 to 43 s each on 16 vCPUs (AMD EPYC).", "Of these, the runs added for the analysis of the shells (methods run: r²SCAN) used 11 vCPU-minutes.", "Of these, the runs added for the analysis of the Fermi level (methods run: r²SCAN) used 7.7 vCPU-minutes.", "A calculation may also rest on runs that weren't added for it."]}}